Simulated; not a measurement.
{"formula": "BiAmV2O8", "space_group": "I-4m2", "property": "refractive index and optical absorption", "method": {"name": "r²SCAN by independent particles, moved to HSE06's gap, without excitons, local fields, phonons or spin–orbit coupling", "program": "dft", "known_error": "We have no test on magnets, and in our tests on 54 other crystals with direct gaps over 1.2 eV, it missed the refractive index measured below the gap by 3% on average."}, "notes": ["Spin–orbit coupling, which is left out, splits a partly filled f shell, and may change the gap and this spectrum markedly.", "The onsets share the error of HSE06's gap. We have no test on such magnets, and in our tests on four magnetic dioxides of actinides HSE06 missed the measured gap by 0.3 eV on average.", "The remaining notes are on the crystal's structure and ground state.", "Nearly all the compounds of Am from which the hull is built are copies of like elements' compounds, so a missing competing phase is likelier than usual.", "A partly filled 5f shell has several states in r²SCAN, and a calculation can end in one that is up to 0.1 eV per atom above the lowest, with another gap and another ranking of the magnetic orders. In our tests against measurement, r²SCAN bound trivalent americium too weakly, by about 0.8 eV for each Am atom, and tetravalent by 0.4. So it can make americium divalent where it really isn't.", "The ground state's moments on americium are the spins alone, without the orbital moments that spin–orbit coupling brings. In trivalent americium, the usual kind, the orbital moment cancels the spin, so americium may really have no moment.", "r²SCAN puts the filled 5f levels of americium too high and the empty ones too low, so the real gap may be much wider than r²SCAN's, as it was by 1.5 to 2 eV in our tests of three dioxides.", "The ground state's two gaps alone don't show whether spin–orbit coupling has inverted the bands.", "With spin–orbit coupling a gap in r²SCAN is usually too narrow, unless the bands are inverted, so it needn't be nearer the real one than the gap without.", "r²SCAN can choose the wrong magnetic order, or give one to a crystal that really has none."], "caution": "Some of these results are doubtful; see the notes after them.", "structure": {"cell": {"a": 7.306, "c": 6.426}, "sites": [["Bi", "2a", 0, 0, 0], ["Am", "2c", 0, 0.5, 0.25], ["V", "2b", 0, 0, 0.5], ["V", "2d", 0, 0.5, 0.75], ["O", "8i", 0.1809, 0, 0.6702], ["O", "8i", 0.3196, 0, 0.0801]], "relaxed_in": "r²SCAN", "starting_structure": "a guess, made by putting other elements into another crystal's structure, with its cell estimated from like compounds, by learned potentials and a fit to DFT's volumes"}, "values": {"refractive_index_at_long_wavelengths": 2.08, "electronic_permittivity": 4.31, "refractive_index_at_589_nm": 2.12, "refractive_index_at_589_nm_by_polarisation": {"across c": 2.06, "along c": 2.25}, "birefringence_at_long_wavelengths": 0.177, "birefringence_at_589_nm": 0.192, "abbe_number": 31, "onset_of_direct_absorption_at_1_per_μm_eV": 3.36, "onset_above_band_gap_eV": 0.11, "onset_of_direct_absorption_at_10_per_μm_eV": 4.96, "direct_absorption_at_589_nm_per_μm": 0, "efficiency_of_an_ideal_solar_cell_0.5_μm_thick_by_direct_absorption_percent": 1.0}, "ground_state": {"method": "r²SCAN", "program": "dft", "energy_above_hull_meV_per_atom": 1, "magnetic_order": "antiferromagnetic"}, "notes_on_the_results": {"notes": ["Every transition is moved up by 2.66 eV, which makes the least direct gap 3.36 eV, as in HSE06. The band gap in HSE06 is 3.25 eV, and without phonons nothing is absorbed between the two.", "The transition across r²SCAN's least direct gap is forbidden or nearly so: its Kane energy 2|p|²/m is under 0.01 eV. No transition at that point up to 3.0 eV higher has a mean Kane energy of 1 eV.", "Some polarisation reaches 1 per μm at 3.36 eV, but from 3.68 to 4.01 eV none does, and only at 4.42 eV do they all. By axis, it is first reached at 3.39 eV across c and 3.36 eV along c. In between, the strongest absorption falls back to 0.00 per μm, at 3.84 eV.", "Up to 10 eV, the mean ε₂, smoothed by 0.1 eV, has peaks of 1.6 at 5.6 eV, 5.3 at 7.1 eV, 5.7 at 7.8 eV and 6.9 at 9.8 eV.", "The shift exceeds the gap that it corrects, so the strength of the absorption near the edge is uncertain. Where that absorption is strong, the index is uncertain too, even at long wavelengths. In a magnet one shift for all transitions is crude, and those within an ion's own shell, which colour many such crystals, are missing. With Bi and Am, spin–orbit coupling could lower the edge by anything from almost nothing to about 1.2 eV, and no value from this spectrum is corrected for that. If p, d or f levels of Bi and Am form a band edge, spin–orbit coupling mixes them, which can brighten a weak or forbidden transition, though not one that parity forbids, and can shrink the spread between polarisations. r²SCAN misplaces the f levels of Am, so the transitions from or to them are unreliable.", "The order of its spins splits polarisations that the given structure makes alike, so the spread of the onsets is unsure, and the birefringence may owe something to that order.", "A weaker band lies below the main absorption, and the onset at 1 per μm may be either's."]}, "run_times": {"this_property": ["HSE06 single point with band energies, 2 runs (24 atoms, 24 k-points, bands at 3 k-points, spin-polarised): 7.2 to 9.0 min each on 16 vCPUs (Intel Xeon).", "PBEsol+U single point, 2 runs (24 atoms, 12 k-points, spin-polarised): 52 to 57 s each on 4 vCPUs (Intel Xeon).", "PBEsol+U search for the lowest filling of the orbitals (24 atoms, 12 k-points, spin-polarised, light settings): 3.9 min on 4 vCPUs (Intel Xeon).", "r²SCAN single point with independent-particle optics, 2 runs (24 atoms, 108 k-points, spin-polarised): 92 s (1 k-point for the optics, 76 empty bands) and 22 min (117 empty bands, k·p interpolation between the k-points) on 16 vCPUs (Intel Xeon).", "Together these used 11 vCPU-hours."]}}